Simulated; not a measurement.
{"formula": "BiCdO2Cl", "space_group": "P2_1/m", "property": "relaxed structure and ground state", "method": {"name": "PBEsol", "program": "dft", "in_general": "The crystal is relaxed with density functional theory in a plane-wave PAW code, using PBEsol, a GGA functional, with spin. DFT starts from a learned potential's guess (PET-MAD or PET-OMat) where that lies near the starting structure, and from the starting structure too where the guess goes far. A few collinear magnetic orders are tried wherever a moment survives, and the relaxation keeps the starting symmetry unless such an order lowers it. All this is at 0 K, for perfectly ordered crystals, without zero-point energy, spin–orbit coupling, a Hubbard U or long-range dispersion forces.", "caveats": ["Spin–orbit coupling, which is left out, may narrow this gap. In our tests on 266 insulators with bismuth, pooled over methods from PBE and r²SCAN to hybrids and G₀W₀, it took 0.45 eV off the gap in the median, and up to 1.7."]}, "values": {"volume_Å3_per_atom": 18.74, "density_g_per_cm3": 6.89, "formation_energy_eV_per_atom": -1.244, "band_gap_eV": 2.98, "least_direct_gap_eV": 3.13, "magnetic_order": "none"}, "structure": {"cell": {"a": 6.062, "b": 4.165, "c": 7.531, "beta": 99.7}, "sites": [["Bi", "2e", 0.1933, 0.25, 0.4016], ["Cd", "2e", 0.1561, 0.25, 0.9004], ["O", "2e", 0.954, 0.25, 0.5934], ["O", "2e", 0.989, 0.25, 0.1445], ["Cl", "2e", 0.5356, 0.25, 0.8087]], "relaxed_in": "PBEsol", "starting_structure": "a measured one from the Crystallography Open Database", "before_relaxation": {"space_group": "P2_1/m", "cell": {"a": 6.059, "b": 4.14, "c": 7.588, "beta": 101.53}, "sites": [["Bi", "2e", 0.1899, 0.25, 0.4046], ["Cd", "2e", 0.1637, 0.25, 0.9092], ["O", "2e", 0.945, 0.25, 0.6], ["O", "2e", 0.987, 0.25, 0.136], ["Cl", "2e", 0.536, 0.25, 0.8182]]}}, "measured": ["Measured at 293 K: a = 6.059 Å, b = 4.140 Å, c = 7.588 Å and β = 101.53° (Kirik et al., Acta Crystallographica C, 2001; COD 2012362). The relaxed volume is 0.5% larger. In the measured cell, the relaxed fractional coordinates put every atom within 0.09 Å of its measured place."], "notes_on_the_results": {"notes": ["Relaxed BiCdO₂Cl: space group P2_1/m, 10 atoms in the primitive cell, 18.74 Å³ per atom, 6.89 g/cm³", "Neighbours: Bi has 4 O (1 at 2.12, 1 at 2.21 and 2 at 2.27 Å) and 2 Cl at 3.23 Å [1 more Cl at 3.40 Å]. Cd has 4 O (1 at 2.24, 2 at 2.26 and 1 at 2.43 Å), 3 Cl (1 at 2.51 and 2 at 3.35 Å) and 2 Cd at 3.34 Å [1 more Cl at 3.71 Å]. O1 has 3 Bi (1 at 2.21 and 2 at 2.27 Å) and 1 Cd at 2.43 Å. O2 has 1 Bi at 2.12 Å and 3 Cd (1 at 2.24 and 2 at 2.26 Å). Cl has 3 Cd (1 at 2.51 and 2 at 3.35 Å) and 2 Bi at 3.23 Å. The shortest Bi–Cd distance is 3.52 Å and Bi–Bi 3.63 Å.", "The strongest bonds, judged by their lengths, form layers, and the shortest contact between those is Bi–Cl at 3.23 Å. The longer bonds between the layers would make it count as three-dimensional if all were about 0.1 Å shorter, so calling it layered says little about how firmly the layers hold.", "Formation energy: −1.244 eV per atom, from rhombohedral Bi (space group R-3m), hcp Cd (space group P6_3/mmc), O₂ molecules and Cl₂ molecules.", "Magnetism: no moments survive from a start with parallel spins.", "Band gap (PBEsol): 2.98 eV, indirect, from a point near k = (0.29, 0, 0.3) to the zone-boundary point k = (0, 0, 0.5). The least direct gap is 3.13 eV, at the zone-boundary point k = (0, 0, 0.5). Spin–orbit coupling, which is left out, may narrow this gap. In our tests on 266 insulators with bismuth, pooled over methods from PBE and r²SCAN to hybrids and G₀W₀, it took 0.45 eV off the gap in the median, and up to 1.7. Here k is in the reciprocal axes of the conventional cell."]}, "run_times": {"this_calculation": ["PBEsol single point (10 atoms, 48 k-points, spin-polarised): 9 s on 4 vCPUs (Intel Xeon).", "PBEsol relaxation (10 atoms, 48 k-points, 9 steps): 17 s on 4 vCPUs (Intel Xeon).", "PBEsol relaxation (10 atoms, 200 k-points, 2 steps): 5 s on 16 vCPUs (AMD EPYC).", "PBEsol single point with band energies, 3 runs (10 atoms, 48 k-points): from 7 s (bands at 20 k-points) to 30 s (bands at 121 k-points) on 4 vCPUs, summing to 46 s.", "Together these used 6.1 vCPU-minutes."]}}